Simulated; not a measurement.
{"formula": "Cu2HfTe2Se", "space_group": "C2/m", "property": "refractive index and optical absorption", "method": {"name": "r²SCAN by independent particles, moved to HSE06's gap, without excitons, local fields, phonons or spin–orbit coupling", "program": "dft", "known_error": "In our tests on 54 crystals with direct gaps over 1.2 eV, it missed the refractive index measured below the gap by 3% on average, while Abbe numbers were about a quarter too high, and absorption near the edge was often only half the measured."}, "notes": ["If p, d or f levels of Te form a band edge, spin–orbit coupling mixes them, which can shrink the spread between polarisations.", "The onsets share the error of HSE06's gap. In our tests on nine compounds of Cu with an early transition metal, HSE06 was usually too wide, by 0.3 eV on average, and in two such oxides of Ag it was within 0.25.", "Coordinates of k are in the reciprocal axes of the conventional cell.", "The remaining notes are on the crystal's structure and ground state.", "The ground state's two gaps alone don't show whether spin–orbit coupling has inverted the bands.", "r²SCAN puts Cu's and Ag's filled d levels too high, so such a compound's gap is typically 0.6 to 1.1 eV too narrow, and can close."], "caution": "Some of these results are doubtful; see the notes after them.", "structure": {"cell": {"a": 20.429, "b": 4.021, "c": 7.226, "beta": 101.54}, "sites": [["Cu", "4i", 0.0511, 0, 0.1441], ["Cu", "4i", 0.2857, 0, 0.5787], ["Hf", "4i", 0.3557, 0, 0.9602], ["Te", "4i", 0.0741, 0, 0.8012], ["Te", "4i", 0.25, 0, 0.2158], ["Se", "4i", 0.4075, 0, 0.6716]], "relaxed_in": "r²SCAN", "starting_structure": "a calculated one from the Open Quantum Materials Database"}, "values": {"refractive_index_at_long_wavelengths": 3.47, "electronic_permittivity": 12.0, "refractive_index_at_589_nm": 3.49, "refractive_index_at_589_nm_by_polarisation": {"along b": 3.09, "at 39° from a": 3.47, "at 27° from c": 3.9}, "birefringence_at_long_wavelengths": 0.641, "birefringence_at_589_nm": 0.81, "abbe_number": null, "onset_of_direct_absorption_at_1_per_μm_eV": 0.82, "onset_above_band_gap_eV": 0.34, "onset_of_direct_absorption_at_10_per_μm_eV": 1.61, "direct_absorption_at_589_nm_per_μm": 14, "efficiency_of_an_ideal_solar_cell_0.5_μm_thick_by_direct_absorption_percent": 10.7}, "ground_state": {"method": "r²SCAN", "program": "dft", "energy_above_hull_meV_per_atom": 32, "magnetic_order": "none"}, "notes_on_the_results": {"notes": ["Every transition is moved up by 0.39 eV, which makes the least direct gap 0.82 eV, as in HSE06. The band gap in HSE06 is 0.48 eV, and without phonons nothing is absorbed between the two.", "The transition across r²SCAN's least direct gap, at a point near k = (0.49, 0, 0.03), is allowed: its Kane energy 2|p|²/m is 1.53 eV, as a mean over polarisations.", "Some polarisation reaches 1 per μm at 0.82 eV, and at 1.43 eV all of them do, a spread of 0.61 eV. The first polarisation lies along b and the last at 20° from c, 90° apart.", "Up to 8 eV, the mean ε₂, smoothed by 0.1 eV, has peaks of 5.1 at 0.9 eV, 12 at 3.4 eV and 9.0 at 5.4 eV.", "Light of 589 nm lies above the direct gap, so the index there is the real part of a complex one, which we haven't tested and which can change fast with the wavelength. The mean index doesn't rise from 656 nm to 486, where it is 3.52 and 3.50, so it has no Abbe number.", "Sunlight (AM1.5G) offers 66.8 mA/cm² above the band gap of 0.48 eV, of which a film 500 nm thick on a mirror, with no reflection at its front, absorbs 53.0 by direct transitions. With only the radiative loss of a perfect absorber with that gap, a film's efficiency would be 10.7%.", "Spin–orbit coupling, which is left out, narrows the least direct gap by 0.09 eV, and may move the onsets by as much."]}, "run_times": {"this_property": ["HSE06 single point with band energies, 3 runs (12 atoms, 80 k-points): from 37 s (bands at 4 k-points) to 73 s (bands at 10 k-points) on 16 vCPUs (AMD EPYC), summing to 2.8 min.", "HSE06 single point (12 atoms, 80 k-points): 50 s on 16 vCPUs (AMD EPYC).", "r²SCAN single point with independent-particle optics (12 atoms, 135 k-points, 176 bands, k·p interpolation between the k-points): 2.2 min on 4 vCPUs (AMD EPYC).", "r²SCAN single point with independent-particle optics (12 atoms, 135 k-points, 1 k-point for the optics, 26 empty bands): 56 s on 4 vCPUs (AMD EPYC).", "Together these used 71 vCPU-minutes."]}}